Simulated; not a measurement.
{"formula": "GeNb2O6", "space_group": "Cc", "property": "second-order optical susceptibility", "method": {"name": "r²SCAN perturbation theory to third order, for the electrons at low frequency with the ions held", "program": "The DFT code, with our own scripts for the figures over directions", "known_error": "In our tests on 17 crystals with gaps over 1.5 eV in r²SCAN, a main entry was typically 15% from the one measured with infrared light and at worst 3 times it, in NaNO₂, and small entries were far rougher."}, "notes": ["The response has local fields but no excitons, and keeps r²SCAN's own gap, which is about 2.1 eV on its k-mesh, though a mesh can miss the band edges.", "d is half of χ⁽²⁾, in Voigt's notation with x, y and z along a, b and c. Symmetry, and Kleinman's at low frequency, gives the entries that aren't listed, and all change sign in the inverted crystal.", "A powder's d is Kurtz and Perry's root mean square over orientations, which ignores phase matching. The largest d is a size, without its sign.", "The remaining notes are on the crystal's structure and ground state.", "The gap in r²SCAN is typically 20 to 30% too narrow, by our tests."], "structure": {"cell": {"a": 16.862, "b": 4.876, "c": 5.574, "beta": 89.99}, "sites": [["Ge", "4a", 0, 0.1895, 0], ["Nb", "4a", 0.1627, 0.2457, 0.3805], ["Nb", "4a", 0.3255, 0.2567, 0.0232], ["O", "4a", 0.0599, 0.077, 0.2946], ["O", "4a", 0.1321, 0.4588, 0.6309], ["O", "4a", 0.2083, 0.0612, 0.0457], ["O", "4a", 0.2713, 0.4371, 0.3423], ["O", "4a", 0.3483, 0.0415, 0.7598], ["O", "4a", 0.4213, 0.4253, 0.0756]], "relaxed_in": "r²SCAN", "starting_structure": "a guess, made by putting other elements into another crystal's structure, and relaxing or resizing it with learned potentials"}, "values": {"powder_d_pm_per_V": 6.94, "largest_d_with_pump_and_harmonic_polarised_alike_pm_per_V": 16.2, "light_polarised_for_that_d": "at θ = 43° from z and φ = 0° from x", "d_pm_per_V": {"d13": -6.22, "d31": -6.21, "d33": -5.07, "d11": -3.36, "d12": -1.68, "d32": 0.52}, "refractive_indices_for_light_polarised": {"at θ = 37° from z and φ = 180° from x": 2.329, "along b": 2.397, "at θ = 53° from z and φ = 0° from x": 2.523}, "miller_ratio_pm_per_V": 0.061}, "ground_state": {"method": "r²SCAN", "program": "dft", "energy_above_hull_meV_per_atom": 17, "magnetic_order": "none"}, "notes_on_the_results": {"notes": ["Miller's ratio is the powder's d over the cube of the mean linear susceptibility. The run bounds its own numerical error at 0.01 pm/V in an entry of d."]}, "run_times": {"this_property": ["r²SCAN DFPT Raman tensors and χ⁽²⁾ with their ground state (18 atoms, 36 k-points, further k-points of its own for the field's response): 2.9 min on 16 vCPUs (AMD EPYC)."]}}